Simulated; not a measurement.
{"material": "amorphous SiO₂/largely crystalline HfO₂ with an oxide layer of 75% Ca and 25% Sr", "family": "dipole layers between amorphous silica and largely crystalline hafnia", "design": {"dopant": "Sr", "codopant": "Ca", "share": 75}, "added_cations_1e14_per_cm2": {"Ca": 5.44, "Sr": 1.81}, "method": "Learned potentials made this structure. NEP89 quenched the two films, and PET-MAD relaxed them, and then, with every mass set to 25 u, melted the middle of the stack at 5000 K, held it at 3200 K for 4.5 ps, cooled it to 1400 K in 9 ps and then to 100 K, and relaxed it. r²SCAN at 500 eV (PAW, Γ point, dipole correction) then relaxed it for up to 12 steps, towards 0.12 eV/Å. Atoms tagged 0 stayed where the potentials put them, and those tagged 2 moved as one body. The undoped stacks' and crystalline oxides' values were calculated beforehand in the DFT code, with the same PAW files. A threshold shift is the vacuum step of a blank, which is the same stack with a layer of HfO₂, less this stack's.", "check_against_measurements": "This method missed its check: for six elements, differences between mean shifts were 0.32 V off, where 0.25 was allowed and predicting no change gives 0.44. That supports a large change's direction, and not its size. The other quantities are unchecked. No measured shift was compared for Ca. Measured with Sr alone, in other stacks: the most negative of five caps of unknown dose (Kirsch et al., Applied Physics Letters, 2008), whose shifts were 0.25 to 0.6 V in size (Sivasubramani et al., VLSI Symposium 2007).", "limits": "There is no silicon channel, gate metal or fixed charge, and the layer was put at the interface by hand. The potentials have no explicit long-range electrostatics. PET-MAD's energies favour large dipoles more than r²SCAN's do, so it probably exaggerates differences between layers. The slab's free faces can set its gap. The melt's height is fixed by an assumed volume for each oxide, which the added thickness mostly repeats.", "note": "This is one small glass. Its step scatters from glass to glass by 0.6 to 1.2 V, depending on the layer, so only the mean of many is a prediction. A state's shares are as the DFT code divides it among the atoms, and another division would give other shares.", "zero_of_the_shifts": "The blank only adds HfO₂ to HfO₂, which should shift nothing, yet its vacuum step lies 0.26 ± 0.05 V from that of the stack with no layer, for an unknown cause. So the zero of these shifts is unsure by about that much, and those from the blank were mostly more negative than the measured ones.", "threshold_shift_of_all_cells_V": {"mean": -0.994, "standard_error": 0.088, "cells": 128, "mean_from_the_stack_with_no_layer": -0.729}, "r2SCAN": {"vacuum_step_hafnia_less_silica_eV": 1.697, "slab_gap_eV": 2.508, "highest_filled_state_shares": {"O": 0.95, "Si": 0.0, "Hf": 0.05, "Ca": 0.0, "Sr": 0.0}, "lowest_empty_state_shares": {"O": 0.7, "Si": 0.24, "Hf": 0.0, "Ca": 0.05, "Sr": 0.02}, "threshold_shift_V": -3.558, "largest_force_left_eV_per_angstrom": 1.933, "dopants": {"Ca": {"effective_coordination_number": 4.39, "oxygen_bond_angstrom": 2.263, "share_of_its_oxygens_on_Si": 0.48, "share_of_its_oxygens_on_Hf": 0.57}, "Sr": {"effective_coordination_number": 5.47, "oxygen_bond_angstrom": 2.572, "share_of_its_oxygens_on_Si": 0.75, "share_of_its_oxygens_on_Hf": 0.33}}, "Si_O_Si_bridges": 42, "oxygens_on_one_Si": 12, "O_O_bonds": 0}, "structure_from_the_learned_potentials": {"cell_angstrom": [10.5, 10.5, 29.0], "elements": "O O O O Si O Si O O O O O Si O O Si Si Si O Si Si O O O Si O Si O O Si O O O Si O O O O O Si Si O O Si O O O O O Si Si O O O O O O Si Si O Si O O O Si Si O O Si O O Si O Hf Hf O O O O O O O O O O O O Hf O O Hf Hf O O O Hf Hf O O Hf O Hf Hf O Hf Hf Hf Hf O O Hf O Hf O O O O O O O O O O Hf O O O O Hf Hf Hf Hf O O O O Hf O Hf O O Hf O O O Ca O Sr Ca O O Ca O Sr O O Ca Ca O Ca", "tags": "0100111100100001010001101111000100100000111011001000101111110001101011012121122222111221122212221112111211211122221211112111212221121222222121111111111111111111", "positions_angstrom": [[7.958, 3.794, 7.803], [6.113, 8.682, 10.25], [5.118, 6.359, 5.503], [9.864, 5.05, 6.252], [3.091, 9.1, 9.846], [8.744, 3.082, 10.655], [4.032, 2.176, 16.617], [6.409, 10.284, 12.258], [9.252, 0.925, 7.954], [0.346, 1.408, 5.821], [3.784, 3.32, 15.536], [6.62, 9.999, 7.817], [1.799, 3.466, 8.765], [5.679, 4.941, 7.592], [5.818, 0.955, 5.644], [10.253, 6.43, 12.355], [1.825, 1.175, 6.499], [6.119, 8.712, 11.933], [1.164, 7.209, 6.71], [4.845, 2.131, 6.195], [5.746, 4.946, 5.959], [6.263, 3.663, 9.867], [6.628, 2.267, 11.903], [1.703, 10.051, 6.504], [10.267, 3.46, 11.087], [2.694, 9.19, 13.782], [6.881, 6.286, 11.26], [5.327, 5.999, 11.137], [5.318, 7.782, 7.833], [0.31, 5.913, 7.284], [3.46, 8.271, 6.158], [4.824, 2.798, 17.923], [8.858, 8.914, 8.983], [5.643, 9.071, 8.766], [3.43, 7.646, 10.335], [2.117, 8.838, 8.583], [7.311, 4.863, 5.494], [4.976, 3.59, 5.443], [1.847, 2.175, 7.787], [2.095, 8.552, 6.985], [9.071, 7.353, 9.561], [0.712, 10.357, 12.773], [7.672, 0.582, 10.096], [9.296, 1.217, 6.325], [10.381, 4.899, 11.691], [3.202, 3.708, 9.494], [4.357, 10.012, 9.084], [9.771, 6.56, 8.309], [7.676, 6.506, 9.818], [6.4, 3.652, 8.276], [5.002, 7.804, 6.233], [8.697, 2.614, 5.749], [9.833, 7.326, 10.991], [8.28, 0.032, 5.775], [10.205, 0.342, 10.358], [8.775, 0.763, 12.542], [2.971, 1.33, 12.911], [9.005, 0.024, 9.291], [7.435, 0.84, 11.685], [1.246, 6.764, 12.766], [6.719, 10.214, 6.18], [3.318, 1.574, 5.921], [5.481, 2.404, 7.705], [0.27, 2.346, 12.174], [10.273, 0.791, 11.929], [8.514, 4.124, 6.306], [2.7, 10.098, 11.066], [6.064, 8.851, 5.555], [7.297, 3.551, 11.146], [7.269, 7.571, 12.19], [1.253, 4.799, 8.016], [2.353, 10.333, 12.761], [6.34, 2.423, 21.734], [8.857, 9.401, 19.375], [7.805, 2.42, 23.126], [9.405, 6.378, 13.731], [10.418, 2.393, 17.924], [1.087, 5.923, 21.737], [1.087, 9.427, 21.733], [1.09, 2.426, 21.743], [9.063, 9.436, 21.536], [3.851, 7.677, 23.492], [7.755, 0.642, 19.63], [10.282, 5.842, 17.722], [2.584, 1.926, 17.406], [6.657, 4.168, 23.556], [3.814, 9.437, 21.537], [1.024, 0.608, 18.275], [4.993, 0.923, 16.312], [3.849, 4.175, 23.503], [5.227, 7.671, 22.027], [7.81, 5.92, 23.125], [7.402, 2.369, 17.877], [1.412, 7.676, 23.545], [9.065, 2.424, 21.544], [5.221, 0.673, 22.026], [6.41, 4.204, 18.138], [6.13, 4.482, 16.089], [4.96, 9.293, 17.922], [10.471, 0.676, 22.028], [4.999, 0.73, 19.75], [4.333, 5.467, 16.04], [3.56, 9.368, 19.372], [6.662, 7.671, 23.552], [3.54, 5.864, 19.431], [6.307, 0.582, 18.157], [7.81, 9.425, 23.122], [3.561, 2.446, 19.514], [10.255, 0.7, 19.916], [2.549, 7.59, 19.573], [2.559, 5.923, 23.122], [6.337, 9.422, 21.737], [2.558, 2.424, 23.131], [9.097, 4.175, 23.5], [4.966, 4.128, 19.952], [1.406, 0.673, 23.555], [0.876, 4.125, 15.705], [5.012, 5.835, 18.085], [2.569, 5.794, 17.279], [10.248, 4.199, 19.835], [9.096, 0.672, 23.501], [7.788, 4.217, 19.608], [7.592, 5.992, 17.723], [8.983, 5.947, 19.368], [6.654, 0.673, 23.551], [3.244, 5.732, 14.421], [3.848, 0.676, 23.499], [1.409, 4.177, 23.557], [10.474, 7.676, 22.024], [8.918, 2.442, 19.388], [6.237, 7.648, 18.188], [10.473, 4.172, 22.031], [10.18, 9.626, 17.87], [9.064, 5.926, 21.54], [9.102, 7.677, 23.493], [3.817, 5.921, 21.54], [2.558, 9.428, 23.121], [3.814, 2.428, 21.545], [5.222, 4.169, 22.031], [7.408, 9.411, 17.763], [6.338, 5.919, 21.74], [0.947, 4.221, 17.686], [5.027, 7.655, 19.888], [7.716, 7.663, 19.594], [2.311, 9.584, 17.759], [1.003, 7.758, 18.057], [0.621, 3.133, 9.793], [4.472, 9.258, 15.349], [3.391, 7.03, 12.579], [2.433, 0.718, 19.755], [5.584, 7.168, 15.978], [7.583, 6.038, 15.362], [10.186, 7.668, 19.89], [4.145, 1.731, 10.77], [2.41, 4.096, 19.263], [4.968, 8.441, 12.935], [2.12, 3.227, 14.128], [1.056, 6.241, 14.982], [7.451, 4.903, 11.974], [4.16, 5.822, 9.356]]}, "structure_after_r2SCAN": {"cell_angstrom": [10.5, 10.5, 29.0], "elements": "O O O O Si O Si O O O O O Si O O Si Si Si O Si Si O O O Si O Si O O Si O O O Si O O O O O Si Si O O Si O O O O O Si Si O O O O O O Si Si O Si O O O Si Si O O Si O O Si O Hf Hf O O O O O O O O O O O O Hf O O Hf Hf O O O Hf Hf O O Hf O Hf Hf O Hf Hf Hf Hf O O Hf O Hf O O O O O O O O O O Hf O O O O Hf Hf Hf Hf O O O O Hf O Hf O O Hf O O O Ca O Sr Ca O O Ca O Sr O O Ca Ca O Ca", "tags": "0100111100100001010001101111000100100000111011001000101111110001101011012121122222111221122212221112111211211122221211112111212221121222222121111111111111111111", "positions_angstrom": [[7.958, 3.794, 7.803], [6.29, 8.742, 10.191], [5.118, 6.359, 5.503], [9.864, 5.05, 6.252], [3.106, 9.064, 9.825], [8.697, 2.984, 10.65], [4.781, 2.148, 15.943], [6.853, 10.148, 12.422], [9.252, 0.925, 7.954], [0.346, 1.408, 5.821], [4.567, 3.21, 14.772], [6.62, 9.999, 7.817], [1.799, 3.466, 8.765], [5.679, 4.941, 7.592], [5.818, 0.955, 5.644], [10.538, 6.39, 12.028], [1.825, 1.175, 6.499], [6.233, 8.757, 11.85], [1.164, 7.209, 6.71], [4.845, 2.131, 6.195], [5.746, 4.946, 5.959], [6.262, 3.65, 9.863], [6.611, 2.179, 11.88], [1.703, 10.051, 6.504], [10.22, 3.475, 10.934], [2.559, 8.816, 13.683], [6.917, 6.229, 11.265], [5.38, 5.984, 11.029], [5.318, 7.782, 7.833], [0.31, 5.913, 7.284], [3.46, 8.271, 6.158], [5.454, 2.935, 17.221], [8.858, 8.914, 8.983], [5.643, 9.071, 8.766], [3.575, 7.622, 10.178], [2.117, 8.838, 8.583], [7.311, 4.863, 5.494], [4.976, 3.59, 5.443], [1.847, 2.175, 7.787], [2.095, 8.552, 6.985], [9.149, 7.39, 9.563], [0.8, 10.466, 12.813], [7.743, 0.561, 10.135], [9.296, 1.217, 6.325], [10.082, 4.999, 11.256], [3.168, 3.655, 9.552], [4.357, 10.012, 9.084], [9.771, 6.56, 8.309], [7.807, 6.507, 9.909], [6.4, 3.652, 8.276], [5.002, 7.804, 6.233], [8.697, 2.614, 5.749], [10.067, 7.51, 10.88], [8.28, 0.032, 5.775], [10.277, 0.341, 10.358], [8.957, 1.002, 12.557], [3.226, 0.995, 12.983], [9.056, 0.021, 9.312], [7.601, 0.859, 11.738], [1.598, 6.231, 12.2], [6.719, 10.214, 6.18], [3.318, 1.574, 5.921], [5.481, 2.404, 7.705], [0.446, 2.468, 12.009], [10.423, 0.898, 11.908], [8.514, 4.124, 6.306], [2.619, 9.995, 11.038], [6.064, 8.851, 5.555], [7.27, 3.488, 11.164], [7.192, 7.479, 12.276], [1.253, 4.799, 8.016], [2.4, 10.106, 12.772], [7.169, 2.419, 21.105], [9.691, 9.398, 18.77], [8.634, 2.416, 22.498], [9.842, 6.505, 13.457], [11.156, 2.348, 17.373], [1.916, 5.919, 21.108], [1.917, 9.424, 21.105], [1.919, 2.422, 21.115], [9.892, 9.432, 20.908], [4.68, 7.673, 22.864], [8.547, 0.623, 18.987], [11.008, 5.912, 17.115], [3.309, 1.843, 16.649], [7.486, 4.164, 22.927], [4.643, 9.433, 20.909], [1.802, 0.602, 17.642], [5.786, 0.898, 15.751], [4.679, 4.171, 22.875], [6.056, 7.667, 21.399], [8.639, 5.916, 22.497], [8.087, 2.356, 17.262], [2.242, 7.672, 22.917], [9.895, 2.42, 20.916], [6.05, 0.669, 21.397], [7.134, 4.218, 17.494], [6.787, 4.512, 15.479], [5.756, 9.252, 17.32], [11.3, 0.672, 21.4], [5.809, 0.746, 19.08], [4.907, 5.388, 15.47], [4.35, 9.357, 18.78], [7.492, 7.667, 22.923], [4.307, 5.827, 18.834], [7.11, 0.52, 17.502], [8.639, 9.421, 22.494], [4.37, 2.416, 18.906], [11.048, 0.655, 19.295], [3.356, 7.587, 18.957], [3.389, 5.919, 22.494], [7.166, 9.418, 21.109], [3.387, 2.42, 22.502], [9.926, 4.171, 22.871], [5.79, 4.132, 19.3], [2.235, 0.669, 22.926], [1.37, 4.063, 15.327], [5.738, 5.904, 17.445], [3.247, 5.689, 16.829], [11.046, 4.242, 19.173], [9.926, 0.668, 22.872], [8.588, 4.224, 18.917], [8.285, 6.063, 17.087], [9.733, 5.976, 18.748], [7.483, 0.669, 22.923], [3.538, 5.498, 14.026], [4.677, 0.672, 22.871], [2.238, 4.173, 22.929], [11.304, 7.672, 21.395], [9.64, 2.406, 18.77], [7.04, 7.65, 17.709], [11.303, 4.169, 21.403], [10.985, 9.626, 17.238], [9.893, 5.922, 20.911], [9.931, 7.673, 22.864], [4.646, 5.917, 20.911], [3.388, 9.424, 22.492], [4.644, 2.424, 20.917], [6.051, 4.166, 21.402], [8.223, 9.346, 17.168], [7.167, 5.915, 21.112], [1.629, 4.233, 17.294], [5.816, 7.667, 19.309], [8.489, 7.666, 19.073], [3.133, 9.563, 17.119], [1.801, 7.757, 17.449], [0.503, 3.107, 9.614], [4.695, 9.29, 15.062], [3.618, 6.941, 12.43], [3.23, 0.708, 19.105], [5.876, 7.098, 15.077], [7.976, 6.203, 14.728], [10.981, 7.68, 19.253], [4.193, 1.566, 10.864], [3.185, 4.026, 18.759], [4.769, 8.797, 12.47], [2.593, 3.197, 13.858], [1.376, 6.13, 14.641], [7.413, 4.835, 12.006], [4.121, 5.733, 9.334]]}, "run_times": ["melt and quench of 2 cells with the learned potential PET-MAD, 64 runs (160 atoms): 1,913 to 5,039 s each on 4 vCPUs (AMD EPYC, Intel Xeon).", "r²SCAN relaxation, 128 runs (160 atoms): 140 to 830 s each on 16 vCPUs (AMD EPYC, Intel Xeon).", "HSE06 single point, 4 runs (160 atoms): 437 to 638 s each on 16 vCPUs (AMD EPYC)."]}